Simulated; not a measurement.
{"step": "COH* → OH* + C*", "covered_by": "O*, 6 in the cell, or 6.0 a nm²", "face": "Rh(111)", "about": "Part of a network of reactions for the thermal atomic layer deposition of Rh on itself. The slab was cut from the crystal at rev-vdW-DF2's lattice (a = 3.811 Å), and is 6.6 Å thick, with its lowest 50% of atoms held. In rev-vdW-DF2's tests of this slab with Cl, CO and an adatom, a finer k-mesh than the energies' moved an energy of adsorption by up to 0.01 eV (0.6%), a wider cell (where the site was the same) by 0.04 eV (2.1%), and more held layers by 0.06 eV (3.0%), where the percentages are of those energies' mean size. The clean slab has no moment in rev-vdW-DF2, but r²SCAN+rVV10 has a magnetic state that is 3 meV an atom lower, which isn't used.", "method": "Plane-wave PAW DFT in our DFT code. rev-vdW-DF2 made the structures and vibrations, from starts that learned potentials proposed, and r²SCAN+rVV10, optB88-vdW and RPBE are single points on those structures. optB88-vdW is close kin to rev-vdW-DF2, so their agreement shows little. RPBE has no dispersion, so it binds large fragments too weakly, to the slab and to each other. A star marks what is adsorbed. Energies are electronic, with no zero-point energy unless they say so. PET-MAD ran with D3 dispersion. The slab is Rh64, with its lowest 32 atoms held, in a cell of 1.01 nm² by 22.5 Å, with a dipole correction. Its k-mesh is 2×2 shifted for structures and 3×3 shifted for energies, which are extrapolated from a Gaussian smearing of 0.2 eV. Each energy had a search for lower electronic states. rev-vdW-DF2's also tested for a magnet, and the other methods have spin only where it found one. In a bond or a structure the slab's atoms are marked (s) and the layer's (l), and z is from the slab's highest atom under the layer alone. Atoms count as bonded within 1.22 times the sum of their covalent radii plus 0.1 Å, and hollows of different stacking aren't told apart. Wavenumbers are with the slab held still, so by the reduced mass the stretch of a bond to one of its atoms is too low, by up to about half where that atom is much the lighter. The layer is held still too, so the stretch of a heavy atom's bond to one of its light atoms can be several times too low. The layer's copies are spectators, and whatever the equation names is added to them. Every structure has that same count, which stay whole on the slab but are arranged anew, and its energy is taken against the layer alone, as its own search arranged it, which needn't be the lowest way. What is added can squeeze the spectators into the rest of a small cell, which can cost more than on a wide face at this coverage. Only a metal atom that is added, bare or in a complex, may bond to spectators, and not if one of its ligands is their like. Any other bond to one counts as another species, and so as another step. Whether such a layer would form, or last at a process's temperature, isn't tested here. Each reactant and product is at its lowest found, in a cell of its own with the whole layer.", "the_layer_alone_in_rev-vdW-DF2": {"copies_by_their_bonds": {"O to 3 Rh": 6}}, "search": "The learned potential PET-MAD began 18 scans and 40 guesses with the bonds half made, tried tops in 64 further arrangements of the spectators, and refined the lowest. DFT tried 3 of its lowest paths, and a lower one may exist. Moves between sites, of the spectators too, are taken to be faster than the step.", "known_errors": ["Against 15 barriers of small molecules on Ru, Rh, Ir and NiAl, derived from measurements (three are those of functionals that match molecular beams, one of them RPBE), the mean absolute error was 0.41 eV (46% of the mean size) in rev-vdW-DF2, 0.50 (55%) in r²SCAN+rVV10, 0.35 (39%) in optB88-vdW and 0.16 (18%) in RPBE. On average rev-vdW-DF2 put the 7 from the gas 0.56 eV (77%) too low, the 5 splittings on the surface 0.29 eV (31%) too low and the 3 recombinations 0.28 eV (22%) too high. In rev-vdW-DF2, 29 differences between them of over 0.2 eV (0.87 on average) were 58% off, and 86% had the right sign. So rev-vdW-DF2 missed our pass mark (0.2 eV and 25%, with differences under 50% off and 85% right in sign). RPBE met it. Trends between faces are barely tested. No measured case had a halogen, a precursor or a large ligand, or was on Mo or a silicide.", "That check is of clean faces. Among spectators only two values were checked, water's binding among O on Ru and CO's barrier to burning among O on Rh (with 0.44 of a layer, against the measured 0.5), and the mean absolute error was 0.18 eV (20% of the mean size) in rev-vdW-DF2, 0.33 (37%) in r²SCAN+rVV10, 0.18 (21%) in optB88-vdW and 0.27 (30%) in RPBE. These are too few for a pass.", "A lower arrangement may exist. A fragment that is no step's reactant has seldom had such a start.", "Of 161 random states and tops on covered faces, a search twice as long from another seed found one lower by over 0.1 eV for 29 (18%), by 1.12 eV at most, and only a higher one for 25. It found one for 1 of the 2 that had none.", "In 14 random cases with no spin in the narrower cells, VASP's r²SCAN+rVV10 gave the saddles' heights over their two ends within 0.008 eV of this program's on average (1.0% of their mean size), and 0.04 eV at worst."], "outcome": "The top is a saddle that was converged on DFT's forces, with a negative curvature along its mode. DFT relaxations from its two sides gave the structures before and after it. Those could stop at 0.05 eV/Å, so either may be a shelf and no true minimum.", "top_above_the_reactants_eV": {"covered": {"rev-vdW-DF2": 1.94, "r²SCAN+rVV10": 1.93, "optB88-vdW": 1.94, "RPBE": 2.11, "range": "0.18 eV, 9% of their mean size (0.01 eV without RPBE)"}, "clean": {"rev-vdW-DF2": 1.71, "r²SCAN+rVV10": 1.7, "optB88-vdW": 1.69, "RPBE": 1.79}}, "top_above_the_products_eV": {"covered": {"rev-vdW-DF2": 0.81, "r²SCAN+rVV10": 0.93, "optB88-vdW": 0.8, "RPBE": 0.81, "range": "0.13 eV, 16% of their mean size (0.13 eV without RPBE)"}, "clean": {"rev-vdW-DF2": 1.17, "r²SCAN+rVV10": 1.38, "optB88-vdW": 1.16, "RPBE": 0.98}}, "reaction_energy_eV": {"covered": {"rev-vdW-DF2": 1.13, "r²SCAN+rVV10": 1.0, "optB88-vdW": 1.14, "RPBE": 1.3, "range": "0.30 eV, 26% of their mean size (0.14 eV without RPBE)", "signs": "agree"}, "clean": {"rev-vdW-DF2": 0.53, "r²SCAN+rVV10": 0.31, "optB88-vdW": 0.53, "RPBE": 0.81}}, "rise_of_the_top_from_the_clean_face_eV": {"rev-vdW-DF2": 0.4, "r²SCAN+rVV10": 0.35, "optB88-vdW": 0.41, "RPBE": 0.54, "range": "0.19 eV, 45% of their mean size (0.06 eV without RPBE)", "signs": "agree"}, "rates": {"about": "By transition-state theory, at kT/h over the highest in free energy of the top and the two sides, with no tunnelling, diffusion or count of equivalent paths. Where two fragments meet, a constant is per site, and is to be multiplied by both coverages. The adsorbate's atoms vibrate harmonically on a rigid slab, with imaginary modes and those under 50 cm⁻¹ raised to that, which understates the entropy of what is loosely bound. They leave out the layer's own vibrations and the entropy of its arrangements.", "°C": [200, 300, 400], "forward": {"rev-vdW-DF2_zero_point_change_to_the_top_eV": -0.06, "rev-vdW-DF2_prefactor_over_the_top_at_300_°C_per_s": "3.2e+12", "log10_rate_constant_per_s": {"rev-vdW-DF2": [-7.6, -4.1, -1.6], "r²SCAN+rVV10": [-7.5, -4.0, -1.5], "optB88-vdW": [-7.6, -4.1, -1.6], "RPBE": [-9.4, -5.6, -2.9], "range": [1.9, 1.6, 1.4], "range_without_RPBE": [0.1, 0.1, 0.1]}}, "backward": {"rev-vdW-DF2_zero_point_change_to_the_top_eV": -0.03, "rev-vdW-DF2_prefactor_over_the_top_at_300_°C_per_s": "9.4e+12", "log10_rate_constant_per_s": {"rev-vdW-DF2": [4.6, 6.1, 7.2], "r²SCAN+rVV10": [3.4, 5.1, 6.3], "optB88-vdW": [4.8, 6.2, 7.3], "RPBE": [4.6, 6.1, 7.2], "range": [1.4, 1.1, 1.0], "range_without_RPBE": [1.4, 1.1, 1.0]}}}, "in_rev-vdW-DF2": {"apart": {"COH*": "C to 3 Rh", "C*": "C to 3 Rh", "OH*": "O to 2 Rh"}, "along_the_path": {"before": {"eV_against_the_top_on_the_structures_mesh": -1.86, "parting_C1–O2_Å": 1.32, "bonded": "C to 3 Rh"}, "top": {"eV_against_the_top_on_the_structures_mesh": 0.0, "parting_C1–O2_Å": 2.19, "bonded": "C to 3 Rh; O to 1 Rh"}, "after": {"eV_against_the_top_on_the_structures_mesh": -0.39, "parting_C1–O2_Å": 3.06, "bonded": "C to 3 Rh; O to 2 Rh"}}, "at_the_top": {"bonds_to_the_slab_Å": {"C1–Rh(s)": [1.86, 1.88, 1.97], "O2–Rh(s)": [2.06]}, "own_bonds_Å": {"O2–H3": 0.98}, "bader_charge_e": -0.58, "bader_charges_e": {"C1": -0.26, "O2": -0.86, "H3": 0.54}, "work_function_eV": {"the_layer_alone": 6.18, "with_it": 6.29}, "wavenumbers_cm-1": "171i 129 339 385 467 531 561 859 3584", "to_the_nearest_spectators_Å": ["H3–O(l) 2.60", "O2–O(l) 3.00", "H3–O(l) 3.60"], "structure_Å": "C1 0.00 0.00 0.89; O2 1.67 -0.90 1.98; H3 1.25 -1.72 2.30; Rh(s) -1.28 -0.89 -0.13; Rh(s) 1.48 -0.88 -0.07; Rh(s) 0.11 1.57 -0.14; O(l) 1.46 -4.04 1.13; O(l) 4.08 0.70 1.14; O(l) -1.24 -4.04 1.14"}}, "run_times": ["a search for a fragment's layers with the learned potential PET-MAD (84 atoms): 712 s on 16 vCPUs (AMD EPYC).", "anneals by molecular dynamics, and relaxations with a learned potential, and not DFT (70 atoms): 103 s on one shared H100.", "relaxations with a learned potential, and not DFT (70 atoms): 1 s on one shared H100.", "rev-vdW-DF2 relaxation of a slab in our DFT code, 4 runs (70 atoms): 34 to 56 s each on 16 vCPUs (AMD EPYC).", "rev-vdW-DF2 single point on a slab in our DFT code, with a search for lower electronic states, 3 runs (70 to 73 atoms): 15 to 309 s each on 16 vCPUs (AMD EPYC).", "a search for a fragment's poses with the learned potential PET-MAD (67 atoms): 101 s on 16 vCPUs (AMD EPYC).", "a search for a step's saddles with the learned potential PET-MAD, 2 runs (67 to 73 atoms): 535 to 1,025 s each on 16 vCPUs (AMD EPYC, Intel Xeon).", "a search for a fragment's poses among spectators with the learned potential PET-MAD (73 atoms): 222 s on 16 vCPUs (AMD EPYC).", "rev-vdW-DF2 search for a saddle and its ends in our DFT code, with the learned potential PET-MAD choosing the steps (73 atoms): 861 s on 16 vCPUs (Intel Xeon).", "r²SCAN+rVV10 single point on a slab in our DFT code, with a search for lower electronic states, 2 runs (70 to 73 atoms): 150 to 471 s each on 16 vCPUs (AMD EPYC, Intel Xeon).", "optB88-vdW single point on a slab in our DFT code, with a search for lower electronic states, 2 runs (70 to 73 atoms): 65 to 176 s each on 16 vCPUs (Intel Xeon).", "RPBE single point on a slab in our DFT code, with a search for lower electronic states, 2 runs (70 to 73 atoms): 28 to 34 s each on 16 vCPUs (AMD EPYC).", "rev-vdW-DF2 force constants of an adsorbate by finite differences in our DFT code (73 atoms): 246 s on 16 vCPUs (AMD EPYC)."]}